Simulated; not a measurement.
{"formula": "YPO4", "space_group": "P6_222", "property": "lattice thermal conductivity", "of": {"temperature_K": 300}, "method": {"name": "the phonons' Boltzmann equation with three-phonon, four-phonon and isotope scattering, and wave-like tunnelling between branches, on forces from r²SCAN", "program": "The DFT code, phono3py 4.13 and FourPhonon 1.3, with our own scripts for the force constants", "known_error": "In our test of r²SCAN near 300 K on 44 crystals that are bonded in three dimensions, it lay typically 13% above single crystals' measured values and 50% above polycrystals', and one in ten was off by a factor of 2."}, "notes": ["The crystal is taken as perfectly ordered, and any mixing of its elements on one kind of site, as in a solid solution, would usually lower the conductivity, and greatly if their masses differ widely.", "The conductivity is a mean over directions, for the perfect lattice as it is at 0 K, whether or not that survives to this temperature.", "The force constants were fitted to the forces in 78 randomly displaced supercells, with Born charges found by perturbation theory with r²SCAN.", "The strongest bonds set the cubic forces' share, which says little of a loosely held atom.", "The carriers' medians are weighted by the heat that each mode carries, and that of the free path needn't be the product of the other two. These medians follow whichever modes still carry the heat, so more scattering can raise them.", "Branches are counted from the lowest at each wavevector.", "The phonons' mesh has 441 wavevectors, and a listed mode's share of the heat is that of all its equivalent wavevectors together. The modes nearest Γ also stand for the longer waves that the mesh misses, so their shares, and those of the lowest frequencies, depend on the mesh.", "Tunnelling between branches is in the conductivity, and is left out of the shares of the heat and of the medians.", "Wavevectors q are in the reciprocal axes of the conventional cell.", "The remaining notes are on the crystal's structure and ground state.", "The gap in r²SCAN is typically 20 to 30% too narrow, by our tests."], "caution": "Some of these results are doubtful; see the notes after them.", "structure": {"cell": {"a": 6.873, "c": 6.25}, "sites": [["Y", "3c", 0.5, 0, 0], ["P", "3d", 0.5, 0, 0.5], ["O", "12k", 0.1404, 0.4436, 0.3183]], "relaxed_in": "r²SCAN", "starting_structure": "a calculated one from the Alexandria database"}, "values": {"conductivity_W_per_m_K": 3.7, "conductivity_by_axis_W_per_m_K": {"a": 3.1, "b": 3.1, "c": 5.0}, "isotopically_pure_conductivity_W_per_m_K": 3.7, "conductivity_in_100_nm_grains_W_per_m_K": 3.0, "conductivity_by_axis_within_one_100_nm_grain_W_per_m_K": {"a": 2.5, "b": 2.5, "c": 4.0}, "frequency_below_which_heat_is_carried_in_100_nm_grains_cm-1": {"50%": 77, "90%": 242}, "percent_of_heat_by_the_lowest_three_branches_in_100_nm_grains": 55, "lattice_thermal_diffusivity_mm2_per_s": 1.9, "isochoric_heat_capacity_MJ_per_m3_K": 1.95, "heat_carriers": {"median_free_path_nm": 18, "median_speed_km_per_s": 3.5, "median_lifetime_ps": 4.5, "percent_of_heat_capacity_that_carries_half_the_heat": 1.6}, "frequency_below_which_heat_is_carried_cm-1": {"50%": 70, "90%": 211}, "percent_of_heat_by_frequency_cm-1": {"0 to 50": 21, "50 to 100": 51, "100 to 150": 12, "150 to 200": 6, "200 to 250": 3, "250 to 300": 1, "300 to 350": 1, "350 to 400": 1, "400 to 450": 1, "450 to 500": 0, "over 500": 5}, "percent_of_heat_by_branch": {"1": 26, "2": 24, "3": 8, "4": 19, "5": 1, "6": 1, "7 to 54": 20}, "modes_that_carry_the_most_heat": [{"branch": 4, "at": "q = (1/7, 0, 1/9)", "equivalent_wavevectors": 12, "frequency_cm-1": 71, "speed_km_per_s": 6.6, "lifetime_ps": 6.0, "percent_of_heat": 5.7}, {"branch": 2, "at": "q = (1/7, 0, 0)", "equivalent_wavevectors": 6, "frequency_cm-1": 30, "speed_km_per_s": 3.6, "lifetime_ps": 31, "percent_of_heat": 5.3}, {"branch": 4, "at": "q = (1/7, 0, 0)", "equivalent_wavevectors": 6, "frequency_cm-1": 57, "speed_km_per_s": 6.7, "lifetime_ps": 8.1, "percent_of_heat": 4.7}, {"branch": 2, "at": "q = (1/7, 0, 1/9)", "equivalent_wavevectors": 12, "frequency_cm-1": 44, "speed_km_per_s": 4.3, "lifetime_ps": 10, "percent_of_heat": 3.9}, {"branch": 1, "at": "q = (2/7, 1/7, 1/9)", "equivalent_wavevectors": 24, "frequency_cm-1": 57, "speed_km_per_s": 4.4, "lifetime_ps": 4.7, "percent_of_heat": 2.8}, {"branch": 1, "at": "q = (1/7, 0, 1/9)", "equivalent_wavevectors": 12, "frequency_cm-1": 33, "speed_km_per_s": 2.9, "lifetime_ps": 12, "percent_of_heat": 2.3}, {"branch": 2, "at": "q = (0, 0, 1/9)", "equivalent_wavevectors": 2, "frequency_cm-1": 22, "speed_km_per_s": 3.8, "lifetime_ps": 49, "percent_of_heat": 2.2}, {"branch": 1, "at": "q = (0, 0, 1/9)", "equivalent_wavevectors": 2, "frequency_cm-1": 22, "speed_km_per_s": 3.6, "lifetime_ps": 53, "percent_of_heat": 2.2}], "heat_capacity_weighted_anharmonic_linewidth_percent_of_frequency": 2.0, "cubic_forces_at_classical_thermal_displacements_percent_of_harmonic": 13, "four_phonon_percent_of_heat_carrying_phonons_scattering": 8, "tunnelling_percent_of_conductivity": 10}, "measured": ["Measured on YPO4 (I41/amd): thermal conductivity 12.02 W/(m K) (polycrystal, 98% dense, 293 K, from thermal diffusivity and specific heat)."], "ground_state": {"method": "r²SCAN", "program": "dft", "energy_above_hull_meV_per_atom": 50, "magnetic_order": "none"}, "notes_on_the_results": {"notes": ["The conductivity would be 9% higher without four-phonon scattering, and 1% lower in the relaxation-time approximation.", "Our own correction for the longest sound waves, which phono3py's mesh samples poorly, gives 10% of the conductivity.", "The grains' walls are taken to scatter every phonon. The conductivity in grains includes 0.38 W/(m K) of tunnelling, which was calculated again with the walls' scattering added to the modes' widths. The values by axis within one grain include tunnelling.", "Tunnelling isn't calculated again for the mean values without four-phonon scattering and with one isotope of each element, but is held at 0.37 W/(m K).", "By the fitted force constants, the lowest optical mode at Γ is 38 cm⁻¹, moving the atoms mostly perpendicular to c, with 49% of its kinetic energy on O, 26% on P and 25% on Y; and the lowest mode of the waves that double the cell, at M, is 26 cm⁻¹, moving the atoms mostly perpendicular to c, with 40% of its kinetic energy on O, 40% on Y and 20% on P. Under 40 cm⁻¹ the fit can be off by tens of cm⁻¹, and can hide a weak instability. A mode can be low because its atoms are heavy, so these shares needn't show which atom is held most loosely.", "A separate calculation of its harmonic spectrum, by frozen waves, found no imaginary mode at its own wavevectors.", "The remaining notes are on the crystal's structure and ground state.", "The crystal lies 50 meV per atom above another structure of this formula, a measured one (COD 1530427) in space group I4_1/amd."]}, "run_times": {"this_property": ["Drawing of randomly displaced supercells: 2 s on 4 vCPUs (Intel Xeon).", "r²SCAN single point, 36 runs: from 12 s (54 atoms, 2 k-points) to 54 s (90 atoms, 2 k-points) on 4 vCPUs (Intel Xeon), summing to 17 min.", "r²SCAN single point, 46 runs: from 8 s to 25 s (both of those: 72 atoms, 4 k-points) on 16 vCPUs (Intel Xeon), summing to 11 min.", "r²SCAN DFPT permittivity and Born charges with their ground state (18 atoms, 4×4×4 k-mesh, further k-points of its own for the field's response): 12 s on 16 vCPUs (Intel Xeon).", "phono3py and FourPhonon, phonon Boltzmann transport with three-phonon scattering and randomly sampled four-phonon processes, after a fit of force constants to given forces (18 atoms, 441 three-phonon q-points): 3.0 min on 16 vCPUs (AMD EPYC).", "Together these used 4.8 vCPU-hours."]}}